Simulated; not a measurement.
{"property": "how strain changes a point defect's energies", "host": "C54 TiSi2", "formula": "TiSi2", "defect": "Ge on a site of Ti", "symbol": "Ge_Ti", "method": "Plane-wave PAW DFT, in a supercell of 96 sites with 4×4×4 k-points, Methfessel–Paxton smearing of 0.2 eV and the defect's own symmetry, at 0 K and without vibrations, dispersion or spin–orbit coupling. It started on that site and was rattled and relaxed, and no other site was searched. PBEsol relaxed the atoms to 0.005 eV/Å without strain, and to 0.01 at each strain of the series. r²SCAN and RPBE each moved the atoms again, without strain. Each method has its own lattice and elastic constants, and its cutoff's middle is 390 eV in PBEsol, 450 eV in r²SCAN and 390 eV in RPBE. Each relaxed cell was searched for lower electronic states of that symmetry. A strained one starts from the unstrained structure and magnetic order, so another form may come lower under strain. Dipoles come from the stress less the perfect supercell's, averaged over the defect's own symmetry.", "known_error": "On about 4×4×4 k-points the main method (PBEsol, or RPBE in Fe, Co and Ni) missed 63 measured volumes of solutes and vacancies in elemental metals by just over 25% of their mean size on average, with every clear sign right, which narrowly fails a mark that was set beforehand. It was worst in iron and for both vacancies that were checked, whose contractions came out about twice the measured ones. No compound was checked. The series' departures from straight lines depend on the k-mesh, and are unsure.", "definitions": "Strain and stress are positive in tension. The conventional cell's a lies along x and its b in the plane of x and y, and tensors are listed as xx, yy, zz, yz, xz and xy. The elastic dipole is minus the formation energy's slope in the strain, with the atoms' chemical potentials fixed. The relaxation volume is that energy's slope in the pressure, where 1 Å³ is 6.24 meV/GPa. It's the crystal's change of volume at a fixed number of sites. An atom's listed neighbours are only its nearest, and may leave out bonds that are over about a tenth longer. Under biaxial strain the crystal is a film on the named plane with a free face, and under uniaxial stress a bar along the named direction with free sides, both by linear elasticity.", "notes": ["In this host the slopes under biaxial strain or uniaxial stress may depend on the k-mesh. In three of eight repeats on a finer k-mesh in non-cubic metals, a single defect's slope under biaxial strain or uniaxial stress moved by 12 to 17%, while its volume held."], "host_crystal": {"space_group": "Fddd", "a_b_c_Å": {"PBEsol": [4.761, 8.179, 8.499], "r²SCAN": [4.779, 8.228, 8.52], "RPBE": [4.836, 8.321, 8.611]}, "volume_per_atom_Å3": {"PBEsol": 13.79, "r²SCAN": 13.96, "RPBE": 14.44}, "bulk_modulus_GPa": {"PBEsol": 151, "r²SCAN": 147, "RPBE": 133}, "elastic_constants_in_PBEsol_GPa": {"C11": 336, "C12": 31, "C13": 87, "C22": 338, "C23": 27, "C33": 428, "C44": 76, "C55": 111, "C66": 124}}, "structure_in_PBEsol": {"point_group_within_0.04_Å": "222", "in_words": "One Ge has 4 Si at 2.63 Å and 6 Si at 2.86 to 2.92 Å, and lies on a site of Ti, which in the perfect crystal has 10 neighbours at a mean 2.66 Å.", "nearest_atoms_Å": ["Ge 0.00 0.00 0.00", "Si -1.20 0.76 -2.21", "Si 1.20 0.76 2.21", "Si -1.20 -0.76 2.21", "Si 1.20 -0.76 -2.21", "Si -2.48 -1.42 -0.03", "Si -2.48 1.42 0.03", "Si 2.48 -1.42 0.03", "Si 2.48 1.42 -0.03", "Si 0.00 -2.92 0.00", "Si 0.00 2.92 0.00"]}, "Bader_charges_and_volumes_in_PBEsol": "Ge -0.08 e and 16.2 Å³; the perfect host's Si -0.54 e and 15.6 Å³; the perfect host's Ti +1.08 e and 10.2 Å³", "elastic_dipole_eV": {"PBEsol": [0.1, 3.2, 13.4, 0.0, 0.0, 0.0], "r²SCAN": [-0.4, 3.9, 13.2, 0.0, 0.0, 0.0], "RPBE": [0.9, 4.4, 13.7, 0.0, 0.0, 0.0]}, "relaxation_volume_Å3": {"PBEsol": 5.0, "r²SCAN": 5.2, "RPBE": 6.6}, "slopes_of_the_formation_energy": {"meV_per_%_of_biaxial_strain": {"(0 0 1)": {"PBEsol": 3, "r²SCAN": -2, "RPBE": -16}}, "meV_per_%_of_strain_under_uniaxial_stress": {"[1 0 0]": {"PBEsol": 28, "r²SCAN": 32, "RPBE": 21}}}, "agreement_of_the_methods": "Each of the defect's volumes and slopes has 3 methods. Of the 3 that aren't close to zero, they differ on the sign of 1 (the biaxial slope for the defect on (0 0 1)), and their range is a median 33% of the largest size.", "series_in_PBEsol": {"hydrostatic_pressure": {"volume_change_%": [-1.5, 0.0, 1.5], "pressure_GPa": [2.35, 0.0, -2.19], "defect": {"change_in_formation_energy_meV": [67, 0, -74], "mean_distance_from_Ge_to_its_10_nearest_Si_Å": [2.762, 2.779, 2.796]}}, "biaxial_strain_on_(0 0 1)": {"strain_%": [-2.0, -1.0, 0.0, 1.0, 2.0], "stress_GPa": [-7.89, -3.73, 0.0, 3.33, 6.28], "volume_change_per_unit_strain": 1.73, "defect": {"change_in_formation_energy_meV": [-62, -18, 0, -11, -49], "mean_distance_from_Ge_to_its_10_nearest_Si_Å": [2.737, 2.758, 2.779, 2.802, 2.828]}}, "uniaxial_stress_along_[1 0 0]": {"strain_%": [-1.0, 0.0, 1.0], "stress_GPa": [-3.27, 0.0, 3.06], "volume_change_per_unit_strain": 0.73, "defect": {"change_in_formation_energy_meV": [-38, 0, 18], "mean_distance_from_Ge_to_its_10_nearest_Si_Å": [2.768, 2.779, 2.789]}}}, "run_times": ["PBEsol relaxation, in the DFT code (96 atoms): 12 s on 32 vCPUs (AMD EPYC).", "PBEsol relaxation and search for lower states of the perfect supercell, in the DFT code (96 atoms): 91 s on 32 vCPUs (AMD EPYC).", "PBEsol relaxation and search for lower states, in the DFT code (96 atoms): 322 s on 32 vCPUs (Intel Xeon).", "PBEsol relaxations and searches for lower states under strain of the perfect supercell, in the DFT code, 3 runs (96 atoms): 197 to 378 s each on 32 vCPUs (AMD EPYC).", "PBEsol relaxations and searches for lower states under strain, in the DFT code, 3 runs (96 atoms): 355 to 613 s each on 32 vCPUs (AMD EPYC, Intel Xeon).", "r²SCAN relaxation and search for lower states of the perfect supercell, in the DFT code (96 atoms): 160 s on 32 vCPUs (AMD EPYC).", "r²SCAN relaxation and search for lower states, in the DFT code (96 atoms): 421 s on 32 vCPUs (AMD EPYC).", "RPBE relaxation and search for lower states of the perfect supercell, in the DFT code (96 atoms): 89 s on 32 vCPUs (AMD EPYC).", "RPBE relaxation and search for lower states, in the DFT code (96 atoms): 166 s on 32 vCPUs (Intel Xeon)."]}